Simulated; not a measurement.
{"formula": "Ba2PtNpO6", "space_group": "C2/m", "property": "relaxed structure and formation energy", "method": {"name": "r²SCAN", "program": "dft", "known_error": "On compounds of Pa to Cm in our tests, with or without rVV10, it missed over 50 measured formation enthalpies by 0.07 to 0.08 eV per atom and 147 volumes by 2.2% on average."}, "notes": ["A learned potential took the relaxation's first steps, and DFT finished it. No distortion of lower symmetry was looked for, except any that an order of spins or orbitals brings, so the crystal may be unstable against one.", "The values with spin–orbit coupling rest on a further run, with no atom moved and the spins started along c. All the others leave it out. With Pa to Cm we haven't tested the coupling's effect on the formation energy against measurement, and it can differ much between functionals and between programs.", "The hull is built from a list of measured and predicted phases of these elements, in the same method. Most of those were relaxed by a learned potential and then loosely by DFT, which in a few left the potential's cell as it was.", "In our tests the cohesive energies of 22 transition metals missed by 0.4 eV per atom on average, and a compound carries its elements' errors in proportion.", "In our tests the cohesive energies of Th to Cm missed by up to 1 eV per atom.", "A label such as O1 counts that element's sites, in the structure's order.", "The formation energy is relative to bcc Ba, fcc Pt, α-Np and O₂ molecules.", "Our list of phases has no other structure of this formula, so none was compared.", "A partly filled 5f shell has several states in r²SCAN, and a calculation can end in one that is up to 0.1 eV per atom above the lowest, with another gap and another ranking of the magnetic orders.", "The moments on neptunium are the spins alone, without the orbital moment, which opposes the spin and is usually as large or larger. The real moments on neptunium, and their order, may be quite different, or they may vanish.", "Neptunium has no stable isotope, so this crystal is radioactive.", "Its gap is called direct or indirect in the zone of the magnetic cell, which is twice as large as the crystal's primitive cell and folds its bands. r²SCAN puts the filled 5f levels of neptunium too high and the empty ones too low, so the real gap may be much wider than r²SCAN's, as it was by 1.5 to 2 eV in our tests of three dioxides.", "r²SCAN can choose the wrong magnetic order, or give one to a crystal that really has none."], "caution": "Some of these results are doubtful; see the notes after them.", "structure": {"cell": {"a": 11.337, "b": 5.736, "c": 5.464, "beta": 113.56}, "sites": [["Ba", "4i", 0.2348, 0, 0.7172], ["Pt", "2a", 0, 0, 0], ["Np", "2d", 0, 0.5, 0.5], ["O", "4i", 0.3192, 0, 0.2443], ["O", "8j", 0.0581, 0.2407, 0.2919]], "relaxed_in": "r²SCAN", "before_relaxation": {"source": "a calculated one from the Alexandria database", "space_group": "C2/m", "cell": {"a": 11.503, "b": 5.78, "c": 5.536, "beta": 113.95}, "sites": [["Ba", "4i", 0.2361, 0, 0.7183], ["Pt", "2a", 0, 0, 0], ["Np", "2d", 0, 0.5, 0.5], ["O", "4i", 0.3192, 0, 0.2428], ["O", "8j", 0.0565, 0.2409, 0.2924]]}}, "values": {"formation_energy_eV_per_atom": -2.688, "energy_above_hull_meV_per_atom": 36, "cohesive_energy_eV_per_atom": 5.8, "band_gap_eV": 0.92, "gap_is_direct": false, "least_direct_gap_eV": 1.07, "density_g_per_cm3": 8.18, "volume_Å3_per_atom": 16.29, "magnetic_order": "antiferromagnetic", "kind_of_order_is_decided_in_this_method": false, "net_moment_μB_per_formula_unit": 0.0, "formation_energy_with_spin_orbit_eV_per_atom": -2.717, "band_gap_with_spin_orbit_eV": 0.9, "dimensions_of_bonding": 3, "is_polar": false, "nearest_neighbours_Å": {"Np–O": 1.97, "Pt–O": 2.01, "Ba–O": 2.65}, "neighbours": {"Ba": "8 O at 2.65 to 3.09 Å [2 more O at 3.58 Å]", "Pt": "4 O at 2.01 Å [PtO₄ square, angles 87 to 93°]", "Np": "6 O (2 at 1.97 and 4 at 2.13 Å) [NpO₆ octahedron, angles 86 to 94°]", "O1": "1 Np at 1.97 Å and 4 Ba (1 at 2.65, 2 at 2.96 and 1 at 3.09 Å)", "O2": "1 Pt at 2.01 Å, 1 Np at 2.13 Å and 2 Ba at 2.76 and 2.80 Å"}, "shortest_distances_of_other_pairs_Å": {"Ba–Pt": 3.57, "Ba–Np": 3.65, "Ba–Ba": 3.83, "Pt–Np": 3.96}, "lowest_mixture_of_other_formulas": [{"formula": "Ba2NpO5", "space_group": "C2/c", "share_of_atoms": 0.533, "formation_energy_eV_per_atom": -3.254, "structure_is_from": "Alexandria"}, {"formula": "BaPt2O4", "space_group": "P-1", "share_of_atoms": 0.233, "formation_energy_eV_per_atom": -1.421, "structure_is_from": "our own calculations"}, {"formula": "BaNpO4", "space_group": "Pbcm", "share_of_atoms": 0.2, "formation_energy_eV_per_atom": -3.286, "structure_is_from": "the Materials Project"}, {"formula": "Pt", "share_of_atoms": 0.033}], "energy_above_that_mixture_meV_per_atom": 36}, "notes_on_the_results": {"notes": ["Through its 8 O, Ba shares faces with 2 Ba and 1 Np, edges with 2 Ba, 1 Pt and 2 Np, and corners with 4 Ba, 2 Pt and 1 Np. Through its 4 O, Pt shares edges with 2 Ba, and corners with 4 Ba and 4 Np. Through its 6 O, Np shares faces with 2 Ba, edges with 4 Ba, and corners with 2 Ba and 4 Pt.", "The magnetic order is undecided, since the lowest states are too close to rank with confidence.", "The gap depends on the order: in r²SCAN and on the same k-points, another state, with a net moment of 1.0 μB per formula unit, has a gap that is 0.12 eV narrower."]}, "run_times": {"relaxation_and_ground_state": ["The learned potential PET-OMat, first guess at the structure, which DFT may not use (10 atoms): 10 s on 4 vCPUs (AMD EPYC).", "r²SCAN single point, 5 runs (10 atoms): from 28 s (135 k-points, light settings) to 48 s (128 k-points, spin-polarised, light settings) on 4 vCPUs (Intel Xeon), summing to 3.1 min.", "r²SCAN single point, 14 runs (spin-polarised): from 8 s to 95 s (both of those: 20 atoms, 64 k-points, light settings) on 16 vCPUs, summing to 7.9 min.", "r²SCAN relaxation (10 atoms, 120 k-points, spin-polarised, 9 steps): 32 s on 16 vCPUs (AMD EPYC).", "r²SCAN single point with band energies, 4 runs (20 atoms, spin-polarised): from 28 s (48 k-points, bands at 14 k-points) to 91 s (128 k-points, bands at 246 k-points) on 16 vCPUs (Intel Xeon), summing to 4.1 min.", "r²SCAN+SOC single point with band energies (20 atoms, 48 k-points, bands at 14 k-points): 7.4 min on 16 vCPUs (Intel Xeon).", "Together these used 5.6 vCPU-hours."]}}